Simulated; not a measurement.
{"formula": "Ca2Ag3TaO6", "space_group": "C2/m", "property": "lattice thermal conductivity", "of": {"temperature_K": 600}, "method": {"name": "the phonons' Boltzmann equation with three-phonon, four-phonon and isotope scattering, and wave-like tunnelling between branches, on forces from r²SCAN", "program": "The DFT code, phono3py 4.13 and FourPhonon 1.3, with our own scripts for the force constants", "known_error": "In our test of r²SCAN near 300 K on 7 crystals with such strongly damped phonons, it was typically a factor of 1.4 from the measured value, and mostly too low."}, "notes": ["The crystal is taken as perfectly ordered, and any mixing of its elements on one kind of site, as in a solid solution, would usually lower the conductivity, and greatly if their masses differ widely.", "The conductivity is a mean over directions, for the perfect lattice as it is at 0 K, whether or not that survives to this temperature.", "The force constants were fitted to the forces in 118 randomly displaced supercells, with Born charges found by perturbation theory with r²SCAN.", "The strongest bonds set the cubic forces' share, which says little of a loosely held atom.", "The carriers' medians are weighted by the heat that each mode carries, and that of the free path needn't be the product of the other two. These medians follow whichever modes still carry the heat, so more scattering can raise them.", "The carriers' speed along a direction is only its part that way, and the figures that name no direction are of the mean.", "Branches are counted from the lowest at each wavevector.", "The phonons' mesh has 810 wavevectors, and a listed mode's share of the heat is that of all its equivalent wavevectors together. The modes nearest Γ also stand for the longer waves that the mesh misses, so their shares, and those of the lowest frequencies, depend on the mesh. The four-phonon rates are sampled at random, so the lifetime and share of a mode that is scattered mostly that way can be far off.", "Tunnelling between branches is in the conductivity, and is left out of the shares of the heat and of the medians.", "An element's sites are numbered in the order in which the structure lists them.", "Wavevectors q are in the reciprocal axes of the conventional cell.", "The values leave out spin–orbit coupling.", "The remaining notes are on the crystal's structure and ground state.", "r²SCAN puts Cu's and Ag's filled d levels too high, so such a compound's gap is typically 0.8 to 1.5 eV too narrow, and can close."], "caution": "Some of these results are doubtful; see the notes after them.", "structure": {"cell": {"a": 5.827, "b": 10.102, "c": 6.546, "beta": 107.6}, "sites": [["Ag", "2a", 0, 0, 0], ["Ag", "4g", 0, 0.3477, 0], ["Ca", "4h", 0, 0.1667, 0.5], ["Ta", "2d", 0, 0.5, 0.5], ["O", "4i", 0.1522, 0, 0.3289], ["O", "8j", 0.0871, 0.3547, 0.3299]], "relaxed_in": "r²SCAN", "starting_structure": "a guess, made by putting other elements into another crystal's structure, and relaxing or resizing it with learned potentials"}, "values": {"conductivity_W_per_m_K": 3.4, "conductivity_by_axis_W_per_m_K": {"a": 2.5, "b": 2.6, "c": 4.8}, "principal_conductivities_W_per_m_K": [2.5, 2.6, 5.0], "isotopically_pure_conductivity_W_per_m_K": 3.4, "conductivity_in_100_nm_grains_W_per_m_K": 2.5, "conductivity_by_axis_within_one_100_nm_grain_W_per_m_K": {"a": 2.0, "b": 2.0, "c": 3.5}, "frequency_below_which_heat_is_carried_in_100_nm_grains_cm-1": {"50%": 100, "90%": 242}, "percent_of_heat_by_the_lowest_three_branches_in_100_nm_grains": 31, "lattice_thermal_diffusivity_mm2_per_s": 1.3, "isochoric_heat_capacity_MJ_per_m3_K": 2.56, "heat_carriers": {"median_free_path_nm": 9.2, "median_speed_km_per_s": 2.6, "median_lifetime_ps": 3.8, "percent_of_heat_capacity_that_carries_half_the_heat": 1.1}, "heat_carriers_along_the_best_direction": {"median_speed_km_per_s": 3.4, "median_lifetime_ps": 4.5, "percent_of_heat_capacity_that_carries_half_the_heat": 0.41}, "heat_carriers_along_the_worst_direction": {"median_speed_km_per_s": 1.7, "median_lifetime_ps": 2.5, "percent_of_heat_capacity_that_carries_half_the_heat": 1.3}, "frequency_below_which_heat_is_carried_cm-1": {"50%": 61, "90%": 218}, "percent_of_heat_by_frequency_cm-1": {"0 to 50": 49, "50 to 100": 14, "100 to 150": 13, "150 to 200": 11, "200 to 250": 6, "250 to 300": 1, "300 to 350": 1, "350 to 400": 1, "over 400": 4}, "percent_of_heat_by_branch": {"1": 31, "2": 13, "3": 3, "4": 3, "5": 0, "6": 1, "7 to 36": 49}, "modes_that_carry_the_most_heat": [{"branch": 1, "at": "q = (1/9, 1/5, 0)", "equivalent_wavevectors": 4, "frequency_cm-1": 18, "speed_km_per_s": 4.6, "lifetime_ps": 50, "percent_of_heat": 6.3}, {"branch": 1, "at": "q = (1/9, 0, 0)", "equivalent_wavevectors": 2, "frequency_cm-1": 15, "speed_km_per_s": 5.0, "lifetime_ps": 50, "percent_of_heat": 4.4}, {"branch": 2, "at": "q = (0, 1/5, 0)", "equivalent_wavevectors": 2, "frequency_cm-1": 18, "speed_km_per_s": 2.5, "lifetime_ps": 79, "percent_of_heat": 1.9}, {"branch": 1, "at": "q = (0, 1/5, 1/9)", "equivalent_wavevectors": 4, "frequency_cm-1": 20, "speed_km_per_s": 2.5, "lifetime_ps": 51, "percent_of_heat": 1.9}, {"branch": 2, "at": "q = (0, 1/5, 1/9)", "equivalent_wavevectors": 4, "frequency_cm-1": 29, "speed_km_per_s": 3.0, "lifetime_ps": 31, "percent_of_heat": 1.7}, {"branch": 1, "at": "q = (1/9, 2/5, 0)", "equivalent_wavevectors": 4, "frequency_cm-1": 25, "speed_km_per_s": 3.7, "lifetime_ps": 27, "percent_of_heat": 1.7}, {"branch": 1, "at": "q = (0, 0, 1/9)", "equivalent_wavevectors": 2, "frequency_cm-1": 9, "speed_km_per_s": 1.5, "lifetime_ps": 230, "percent_of_heat": 1.7}, {"branch": 4, "at": "q = (0, 1/5, 1/9)", "equivalent_wavevectors": 4, "frequency_cm-1": 44, "speed_km_per_s": 6.1, "lifetime_ps": 7.3, "percent_of_heat": 1.6}], "heat_capacity_weighted_anharmonic_linewidth_percent_of_frequency": 6.6, "that_linewidth_without_four_phonon_scattering_percent": 3.1, "cubic_forces_at_classical_thermal_displacements_percent_of_harmonic": 27, "four_phonon_percent_of_heat_carrying_phonons_scattering": 29, "tunnelling_percent_of_conductivity": 12}, "ground_state": {"method": "r²SCAN", "program": "dft", "energy_above_hull_meV_per_atom": 0, "magnetic_order": "none"}, "notes_on_the_results": {"notes": ["The direction of the lowest principal value lies 1° from a.", "The conductivity would be 87% higher without four-phonon scattering, and unchanged in the relaxation-time approximation. The rise without four-phonon scattering is more than those collisions' share suggests, partly since it rests on modes with little other scattering, which are sampled coarsely.", "Our own correction for the longest sound waves, which phono3py's mesh samples poorly, gives 11% of the conductivity.", "The grains' walls are taken to scatter every phonon. The conductivity in grains includes 0.41 W/(m K) of tunnelling, which was calculated again with the walls' scattering added to the modes' widths. The values by axis within one grain include tunnelling.", "Tunnelling isn't calculated again for the mean values without four-phonon scattering and with one isotope of each element, but is held at 0.41 W/(m K).", "By the fitted force constants, the lowest optical mode at Γ is 41 cm⁻¹, moving the atoms mostly along a, with 90% of its kinetic energy on Ag (90% on Ag2); and the lowest mode of the waves that double the cell, at q = (0, 0, 1/2), is 31 cm⁻¹, moving the atoms mostly along b, with 51% of its kinetic energy on Ta, 25% on O (17% on O2) and 23% on Ca. Under 40 cm⁻¹ the fit can be off by tens of cm⁻¹, and can hide a weak instability. A mode can be low because its atoms are heavy, so these shares needn't show which atom is held most loosely.", "At 600 K its phonons are strongly damped. Heat then also shifts their frequencies, which is left out, and can change the value by a third or more.", "A separate calculation of its harmonic spectrum, by frozen waves, found no imaginary mode at its own wavevectors."]}, "run_times": {"this_property": ["Drawing of randomly displaced supercells: 2 s on 4 vCPUs (AMD EPYC).", "r²SCAN single point, 60 runs: from 10 s (48 atoms, 2×2×2 k-mesh) to 31 s (60 atoms, 6 k-points) on 16 vCPUs, summing to 15 min.", "r²SCAN single point, 62 runs: from 15 s (36 atoms, 6 k-points) to 33 s (36 atoms, 12 k-points) on 4 vCPUs (AMD EPYC), summing to 25 min.", "r²SCAN DFPT permittivity and Born charges with their ground state (12 atoms, 100 k-points, further k-points of its own for the field's response): 24 s on 16 vCPUs (AMD EPYC).", "phono3py and FourPhonon, phonon Boltzmann transport with three-phonon scattering and randomly sampled four-phonon processes, after a fit of force constants to given forces (12 atoms, 810 three-phonon q-points): 7.0 min on 16 vCPUs (AMD EPYC).", "Together these used 7.6 vCPU-hours."]}}